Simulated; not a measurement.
{"formula": "HoRhGe2", "space_group": "Immm", "property": "relaxed structure and formation energy", "method": {"name": "r²SCAN", "program": "our DFT code", "known_error": "On compounds of trivalent lanthanides with 4f in the core in our tests, it missed measured volumes by 1.5% and five formation enthalpies by 0.1 eV per atom on average. Its competing phases and elements may have used any of our builds. Put on one zero, their energies agreed within 0.13 meV per atom in nine of ten, but about one magnetic run in fifty ended in another state."}, "notes": ["A learned potential took the relaxation's first steps, and DFT finished it. No distortion of lower symmetry was looked for, except any that an order of spins or orbitals brings, so the crystal may be unstable against one.", "The hull is built from a list of measured and predicted phases of these elements, in the same method. Most of those were relaxed by a learned potential and then loosely by DFT, which in a few left the potential's cell as it was.", "The states at the Fermi level are averaged over about 0.1 eV.", "A label such as Ho1 counts that element's sites, in the structure's order.", "The formation energy is relative to hcp Ho (taken without spin, though weak 5d moments would lower that metal by about 20 meV per atom in r²SCAN with 4f frozen), fcc Rh and diamond Ge.", "Ho is calculated as trivalent, with its 4f electrons held in the core, so their moment and levels are left out. Its PAW file is pslibrary's, regenerated with an added f projector that was set by agreement with VASP.", "Holding 4f in the core leaves false steps in formation energy from one lanthanide to the next. The energy above the hull mostly cancels these steps. A frozen 4f shell overstates the lanthanides' contraction."], "structure": {"cell": {"a": 4.248, "b": 8.832, "c": 15.838}, "sites": [["Ho", "4g", 0, 0.2352, 0], ["Ho", "4i", 0, 0, 0.2059], ["Rh", "8l", 0, 0.2483, 0.3538], ["Ge", "4i", 0, 0, 0.4215], ["Ge", "4j", 0.5, 0, 0.0774], ["Ge", "8l", 0, 0.3467, 0.1985]], "relaxed_in": "r²SCAN", "before_relaxation": {"source": "a calculated one from the Open Quantum Materials Database", "space_group": "Immm", "cell": {"a": 4.285, "b": 8.921, "c": 15.887}, "sites": [["Ho", "4g", 0, 0.2309, 0], ["Ho", "4i", 0, 0, 0.206], ["Rh", "8l", 0, 0.249, 0.3536], ["Ge", "4i", 0, 0, 0.421], ["Ge", "4j", 0.5, 0, 0.078], ["Ge", "8l", 0, 0.3474, 0.1976]]}}, "values": {"formation_energy_eV_per_atom": -0.894, "energy_above_hull_meV_per_atom": 0, "band_gap_eV": 0.0, "states_at_fermi_level_per_eV_per_atom": 0.24, "unenhanced_sommerfeld_coefficient_mJ_per_K2_per_mol_of_atoms": 0.57, "density_g_per_cm3": 9.23, "volume_Å3_per_atom": 18.57, "magnetic_order_without_4f_moments": "none", "dimensions_of_bonding": 3, "is_polar": false, "nearest_neighbours_Å": {"Rh–Ge": 2.43, "Ge–Ge": 2.45, "Ho–Ge": 2.94, "Ho–Rh": 3.15}, "neighbours": {"Ho1": "4 Rh at 3.15 Å and 10 Ge (4 at 3.21, 2 at 3.29 and 4 at 3.40 Å)", "Ho2": "9 Ge (6 at 2.94, 2 at 3.06 and 1 at 3.41 Å) and 6 Rh (2 at 3.21 and 4 at 3.22 Å)", "Rh": "5 Ge at 2.43 to 2.61 Å and 5 Ho (2 at 3.15, 1 at 3.21 and 2 at 3.22 Å)", "Ge1": "2 Rh at 2.44 Å, 1 Ge at 2.49 Å and 5 Ho (4 at 3.40 and 1 at 3.41 Å) [4 more Ge at 3.16 Å]", "Ge2": "1 Ge at 2.45 Å, 2 Rh at 2.48 Å and 6 Ho (2 at 2.94 and 4 at 3.21 Å)", "Ge3": "3 Rh (2 at 2.43 and 1 at 2.61 Å), 1 Ge at 2.71 Å and 4 Ho (2 at 2.94, 1 at 3.06 and 1 at 3.29 Å) [4 more Ge at 3.16 to 3.18 Å]"}, "shortest_distances_of_other_pairs_Å": {"Ho–Ho": 3.87, "Rh–Rh": 3.91}, "lowest_mixture_of_other_formulas": [{"formula": "Ho5Rh4Ge10", "space_group": "P4/mbm", "share_of_atoms": 0.792, "formation_energy_eV_per_atom": -0.863, "structure_is_from": "the Materials Project"}, {"formula": "HoRh2Ge2", "space_group": "I4/mmm", "share_of_atoms": 0.208, "formation_energy_eV_per_atom": -0.952, "structure_is_from": "the Materials Project"}], "energy_above_that_mixture_meV_per_atom": -13}, "notes_on_the_results": {"notes": ["Learned potentials relaxed some other structures of this formula and put them higher, and DFT didn't calculate them. The nearest is in space group Cmcm, and is estimated to lie about 65 meV per atom higher.", "The relaxed crystal is itself among the listed phases, one built by analogy with a form of HoIrGe₂.", "No lower state came from starting with parallel spins.", "Its electrons could fill whole bands, but these overlap the next by at least 1.86 eV."]}, "run_times": {"relaxation_and_ground_state": ["Our DFT code, r²SCAN single point, 2 runs (16 atoms): 18 s (135 k-points, light settings) and 26 s (40 k-points, spin-polarised) on 4 vCPUs (AMD EPYC).", "Our DFT code, r²SCAN single point, 3 runs (16 atoms): from 10 s (135 k-points, spin-polarised, light settings) to 14 s (288 k-points) on 16 vCPUs (AMD EPYC), summing to 36 s.", "Our DFT code, r²SCAN relaxation (16 atoms, 135 k-points, 5 steps): 17 s on 16 vCPUs (AMD EPYC).", "Our DFT code, r²SCAN single point with band energies (16 atoms, 160 k-points, bands at 176 k-points): 21 s on 16 vCPUs (AMD EPYC).", "Together these used 23 vCPU-minutes."]}}